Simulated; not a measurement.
{"formula": "Li2B2O4(OH)4", "space_group": "P2_1/c", "property": "Bader charges", "method": {"name": "r²SCAN+rVV10, with Bader's analysis of the density", "program": "our DFT code", "known_error": "In our tests on over 100 crystals, our DFT code's and VASP's mean charges of an element differed by 0.01 e in the median, and by about 0.3 e at most, in perchlorates, where our DFT code's match a calculation with all the electrons."}, "notes": ["Sites are numbered by element in the order of the structure's list, and are given only where an element's atoms differ by 0.05 e or more.", "A Bader charge is not an oxidation state: in a salt it's usually smaller, and in an alloy it also counts how the atoms share the space.", "Our own script averages the atoms' charges, and gives any maximum of the density on a bond between two like atoms of a non-metal or metalloid to those atoms.", "The remaining notes are on the crystal's structure and ground state.", "The gap in r²SCAN+rVV10 is typically 20 to 30% too narrow, by our tests."], "structure": {"cell": {"a": 6.954, "b": 7.775, "c": 4.987, "beta": 98.92}, "sites": [["Li", "4e", 0.0971, 0.1744, 0.0623], ["H", "4e", 0.3439, 0.7207, 0.2603], ["H", "4e", 0.3963, 0.1339, 0.4149], ["B", "4e", 0.2004, 0.5332, 0.0287], ["O", "4e", 0.0528, 0.6235, 0.8231], ["O", "4e", 0.1046, -0.0006, 0.7719], ["O", "4e", 0.2557, 0.127, 0.415], ["O", "4e", 0.3565, 0.6537, 0.0985]], "relaxed_in": "r²SCAN+rVV10", "starting_structure": "a measured one from the Crystallography Open Database"}, "values": {"mean_charges_e": {"Li": 0.91, "H": 0.64, "B": 2.43, "O": -1.15}, "charges_of_unlike_sites_e": {"O1": -0.85, "O2": -0.86, "O3": -1.49, "O4": -1.41}, "mean_basin_volumes_Å3": {"Li": 2.9, "H": 1.8, "B": 1.2, "O": 14.1}}, "ground_state": {"method": "r²SCAN+rVV10", "program": "our DFT code", "energy_above_hull_meV_per_atom": 97, "magnetic_order": "none"}, "notes_on_the_results": {"notes": ["The basins leave out 4% of the cell, where the density is under 0.001 electrons per bohr³."]}, "run_times": {"this_property": ["Our DFT code, r²SCAN+rVV10 single point with Bader charges (32 atoms, 144 k-points): 18 s on 16 vCPUs (AMD EPYC)."]}}